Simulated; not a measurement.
{"material": "amorphous Zr₀.₉P₀.₁O₂.₀₅ on 4H-SiC", "family": "amorphous insulators on GaN and silicon carbide", "design": {"channel": "4H-SiC", "host": "Zr", "guest": "P", "share": 0.1, "nitrogen": 0}, "what": "one cell of amorphous Zr₀.₉P₀.₁O₂.₀₅", "formula": "Zr31O72P4", "method": "Quenched from the melt with the learned potential PET-MAD, which also gave the vibrations, and relaxed with its cell in r²SCAN (our DFT code). The gap with vibrations is from one snapshot, so its difference from the gap at rest is noisy. A gap is at Γ. It passes over one filled level for every 20 anions, and up to as many empty ones that are spread over fewer than ten atoms. The optical permittivity is from r²SCAN in VASP.", "check_against_measurements": {"summary": "Barriers for holes were compared with 18 photoemission values from three groups, mostly of simple oxides on GaN. A change of insulator within one group's values was 0.63 eV off, against 1.03 eV for predicting no change, but among the metal oxides alone it was hardly better than predicting no change. Barriers for electrons failed the same check (1.6 eV off, no better than no change), and oxynitrides, the interface's own dipole and the other properties are unchecked.", "properties": {"barrier for holes": {"bar": "missed, with an error in a change of 0.63 eV, where 0.5 was allowed and predicting no change gives 1.03", "least_change_taken_as_resolved": "0.65 eV"}}, "failed": {"barrier for electrons": "an error in a change of 1.63 eV, against a bar of 0.50 and 1.60 for predicting no change"}}, "known_limit": "Against 12 measured cases on GaN and SiC, ten of this method's conduction edges were within about 0.8 eV, as often high as low. MgO's was about 3 eV too low, and that of an oxide of Al and Ti 1.5 eV too high. So a change in the barrier for electrons between insulators was no better than predicting none.", "caveats": ["By our own rule, a cell is partly crystallised if its cations' strongest Bragg peak is over half a perfect crystal's. Glassy ones have 0.15 to 0.4 of it, and some lie between.", "The hybrid's gaps of these glasses can miss those of real films by about 2 eV either way. Silica's is 9.9 eV against a measured 8.9 (Afanas'ev and Stesmans, 2000), and MgO's barriers on GaN are 2.3 eV for holes and 0.1 for electrons, against a measured 1.2 and 2.8 (Supardan and colleagues, 2019)."], "quench_ps": 14.1, "partly_crystallised": false, "density_g_cm3": 4.867, "optical_permittivity_zz": 4.12, "gap_ev": {"r2scan": 4.469, "hse06": 5.284, "dielectric_dependent_pbe0": 5.982, "dielectric_dependent_pbe0_with_vibrations": 5.845}, "cations": {"P": {"anions_around": 4.0, "median_bond_angstrom": 1.536}, "Zr": {"anions_around": 6.645, "median_bond_angstrom": 2.131}}, "largest_force_left_ev_angstrom": 0.055, "structure_from_learned_potential": {"lattice_angstrom": [[11.201, 0.0, 0.0], [0.0, 11.201, 0.0], [0.0, 0.0, 11.201]], "sites_fractional": [["Zr", 0.7708, 0.0927, 0.9431], ["O", 0.8345, 0.561, 0.3715], ["O", 0.3186, 0.433, 0.8864], ["Zr", 0.4887, 0.3226, 0.8948], ["O", 0.2284, 0.8154, 0.8856], ["O", 0.3908, 0.0958, 0.1405], ["O", 0.1304, 0.8351, 0.5988], ["O", 0.8718, 0.9315, 0.9563], ["O", 0.0331, 0.0052, 0.4472], ["O", 0.942, 0.7078, 0.6579], ["O", 0.4322, 0.7365, 0.8434], ["O", 0.5193, 0.5112, 0.8544], ["O", 0.5032, 0.3869, 0.0766], ["O", 0.6372, 0.6571, 0.4759], ["Zr", 0.0159, 0.1582, 0.7555], ["P", 0.4723, 0.051, 0.5176], ["Zr", 0.1873, 0.6591, 0.3417], ["O", 0.6461, 0.0986, 0.3], ["Zr", 0.3132, 0.8293, 0.5321], ["Zr", 0.7597, 0.0767, 0.6405], ["O", 0.2932, 0.7114, 0.6729], ["Zr", 0.9972, 0.2212, 0.1024], ["Zr", 0.1204, 0.7112, 0.74], ["O", 0.8362, 0.2756, 0.369], ["O", 0.2248, 0.8442, 0.3719], ["O", 0.0187, 0.8159, 0.8434], ["O", 0.2714, 0.2736, 0.2021], ["Zr", 0.994, 0.1865, 0.4119], ["O", 0.4827, 0.9548, 0.4221], ["O", 0.3645, 0.4195, 0.4066], ["O", 0.5973, 0.4066, 0.4519], ["O", 0.0035, 0.1084, 0.2471], ["Zr", 0.8129, 0.611, 0.5513], ["Zr", 0.8118, 0.3632, 0.7135], ["O", 0.1791, 0.5271, 0.7048], ["Zr", 0.3706, 0.563, 0.7574], ["O", 0.5253, 0.5429, 0.241], ["O", 0.1711, 0.1249, 0.0739], ["O", 0.6907, 0.823, 0.2888], ["Zr", 0.2117, 0.3858, 0.3352], ["P", 0.5895, 0.4636, 0.1495], ["O", 0.9162, 0.4538, 0.5811], ["P", 0.2655, 0.1383, 0.1747], ["Zr", 0.221, 0.4977, 0.0203], ["Zr", 0.7377, 0.9865, 0.2016], ["Zr", 0.4787, 0.0434, 0.9928], ["O", 0.9902, 0.3451, 0.7667], ["Zr", 0.4879, 0.552, 0.4238], ["O", 0.3665, 0.1829, 0.922], ["O", 0.6226, 0.3318, 0.7618], ["Zr", 0.6861, 0.5742, 0.8761], ["Zr", 0.3066, 0.1231, 0.7629], ["Zr", 0.5321, 0.3325, 0.6095], ["O", 0.1321, 0.2878, 0.4712], ["Zr", 0.652, 0.8397, 0.4742], ["O", 0.8428, 0.7705, 0.454], ["O", 0.0323, 0.7484, 0.3222], ["O", 0.4925, 0.8084, 0.5949], ["O", 0.875, 0.3595, 0.089], ["O", 0.6605, 0.7526, 0.8568], ["O", 0.6752, 0.3798, 0.2256], ["O", 0.0871, 0.3794, 0.0291], ["O", 0.3231, 0.6589, 0.0166], ["O", 0.7008, 0.9824, 0.8003], ["O", 0.9179, 0.9783, 0.6997], ["O", 0.8985, 0.8972, 0.2217], ["O", 0.5993, 0.1808, 0.9479], ["O", 0.5756, 0.0268, 0.6095], ["O", 0.8077, 0.4336, 0.8815], ["Zr", 0.8349, 0.8185, 0.8164], ["O", 0.152, 0.0398, 0.814], ["O", 0.7258, 0.5363, 0.6916], ["O", 0.2275, 0.0684, 0.2852], ["O", 0.17, 0.2346, 0.6941], ["O", 0.1339, 0.5264, 0.4452], ["O", 0.3515, 0.0294, 0.5845], ["O", 0.9779, 0.1302, 0.9395], ["O", 0.9316, 0.186, 0.5883], ["O", 0.6993, 0.2403, 0.5683], ["O", 0.2144, 0.5343, 0.2125], ["O", 0.3527, 0.6758, 0.4317], ["O", 0.4861, 0.182, 0.4783], ["O", 0.8171, 0.1865, 0.7863], ["O", 0.8553, 0.6556, 0.9092], ["O", 0.7873, 0.9869, 0.4883], ["Zr", 0.0665, 0.9471, 0.9548], ["Zr", 0.9428, 0.5063, 0.9854], ["O", 0.6668, 0.5401, 0.0661], ["O", 0.4011, 0.8714, 0.0222], ["O", 0.4407, 0.9911, 0.8166], ["O", 0.119, 0.8849, 0.1075], ["Zr", 0.8704, 0.4266, 0.255], ["O", 0.8215, 0.1284, 0.1112], ["Zr", 0.092, 0.3995, 0.6197], ["Zr", 0.6625, 0.2529, 0.377], ["Zr", 0.0869, 0.9359, 0.2742], ["P", 0.3447, 0.7743, 0.9469], ["O", 0.4558, 0.5039, 0.615], ["O", 0.407, 0.269, 0.7165], ["O", 0.7252, 0.8167, 0.6465], ["O", 0.1, 0.5885, 0.9279], ["Zr", 0.9542, 0.8823, 0.55], ["O", 0.9136, 0.584, 0.1535], ["O", 0.6435, 0.9786, 0.0496], ["Zr", 0.8578, 0.726, 0.2717], ["Zr", 0.5582, 0.8623, 0.7517], ["O", 0.0282, 0.3369, 0.2696]]}, "structure_after_r2scan": {"lattice_angstrom": [[11.266, -0.014, -0.182], [-0.014, 11.077, -0.092], [-0.182, -0.092, 11.223]], "sites_fractional": [["Zr", 0.7762, 0.0996, 0.9482], ["O", 0.8269, 0.5576, 0.3654], ["O", 0.3194, 0.4383, 0.8837], ["Zr", 0.49, 0.3262, 0.8919], ["O", 0.2309, 0.818, 0.8902], ["O", 0.3988, 0.1124, 0.1405], ["O", 0.1278, 0.8362, 0.6019], ["O", 0.8778, 0.936, 0.956], ["O", 0.0271, 0.0045, 0.4465], ["O", 0.9396, 0.7074, 0.6564], ["O", 0.435, 0.7414, 0.85], ["O", 0.52, 0.5151, 0.8525], ["O", 0.4905, 0.3932, 0.0741], ["O", 0.6346, 0.6572, 0.476], ["Zr", 0.0166, 0.1596, 0.7596], ["P", 0.4711, 0.0508, 0.518], ["Zr", 0.1831, 0.6558, 0.343], ["O", 0.6368, 0.0992, 0.2915], ["Zr", 0.3115, 0.827, 0.5375], ["Zr", 0.7584, 0.0713, 0.6431], ["O", 0.2923, 0.7143, 0.6775], ["Zr", 0.0148, 0.227, 0.1055], ["Zr", 0.1193, 0.7128, 0.7409], ["O", 0.8304, 0.2705, 0.3633], ["O", 0.2195, 0.8405, 0.3803], ["O", 0.0206, 0.8174, 0.8433], ["O", 0.2394, 0.2539, 0.2057], ["Zr", 0.988, 0.1865, 0.4128], ["O", 0.4849, 0.9532, 0.4229], ["O", 0.3654, 0.4136, 0.3965], ["O", 0.5955, 0.4064, 0.4536], ["O", 0.025, 0.1112, 0.2488], ["Zr", 0.8117, 0.6062, 0.5465], ["Zr", 0.8138, 0.3612, 0.7102], ["O", 0.177, 0.5291, 0.7044], ["Zr", 0.3709, 0.5649, 0.7552], ["O", 0.526, 0.5469, 0.2409], ["O", 0.1798, 0.0998, 0.0621], ["O", 0.6895, 0.8227, 0.2865], ["Zr", 0.2066, 0.3817, 0.3363], ["P", 0.5839, 0.4653, 0.1478], ["O", 0.9144, 0.4511, 0.5778], ["P", 0.2678, 0.1215, 0.1701], ["Zr", 0.2281, 0.503, 0.0201], ["Zr", 0.7375, 0.988, 0.2022], ["Zr", 0.4831, 0.0509, 0.9946], ["O", 0.9921, 0.3501, 0.7694], ["Zr", 0.4854, 0.5506, 0.4219], ["O", 0.3678, 0.1873, 0.9199], ["O", 0.625, 0.3363, 0.7631], ["Zr", 0.6893, 0.5721, 0.8725], ["Zr", 0.3052, 0.124, 0.7616], ["Zr", 0.533, 0.3327, 0.6102], ["O", 0.1309, 0.2841, 0.4715], ["Zr", 0.6503, 0.8407, 0.4706], ["O", 0.8379, 0.7689, 0.4546], ["O", 0.027, 0.7444, 0.3296], ["O", 0.4915, 0.8081, 0.5974], ["O", 0.8808, 0.3537, 0.0801], ["O", 0.665, 0.751, 0.8487], ["O", 0.6669, 0.3748, 0.221], ["O", 0.0956, 0.3804, 0.0331], ["O", 0.3291, 0.6644, 0.0225], ["O", 0.7028, 0.9868, 0.8056], ["O", 0.9197, 0.9805, 0.6983], ["O", 0.8965, 0.8976, 0.2275], ["O", 0.6031, 0.1888, 0.9516], ["O", 0.5718, 0.0315, 0.6151], ["O", 0.8117, 0.4349, 0.8794], ["Zr", 0.8377, 0.8214, 0.8175], ["O", 0.1534, 0.0415, 0.8131], ["O", 0.7273, 0.5363, 0.6877], ["O", 0.2443, 0.0367, 0.2707], ["O", 0.1691, 0.2374, 0.6973], ["O", 0.1357, 0.5233, 0.4459], ["O", 0.3507, 0.0296, 0.5808], ["O", 0.9819, 0.136, 0.9428], ["O", 0.934, 0.1911, 0.5904], ["O", 0.7004, 0.2403, 0.57], ["O", 0.214, 0.531, 0.2136], ["O", 0.3494, 0.6721, 0.4354], ["O", 0.4841, 0.1818, 0.4773], ["O", 0.8197, 0.1874, 0.7866], ["O", 0.8576, 0.6571, 0.9114], ["O", 0.7813, 0.9923, 0.4828], ["Zr", 0.0723, 0.9482, 0.9602], ["Zr", 0.9477, 0.5077, 0.9847], ["O", 0.664, 0.5366, 0.0659], ["O", 0.403, 0.8808, 0.0276], ["O", 0.4428, 0.9939, 0.819], ["O", 0.1076, 0.8708, 0.1107], ["Zr", 0.8594, 0.4224, 0.2453], ["O", 0.8298, 0.1249, 0.1188], ["Zr", 0.0893, 0.3968, 0.621], ["Zr", 0.6587, 0.2503, 0.3783], ["Zr", 0.086, 0.9309, 0.2767], ["P", 0.349, 0.7791, 0.9513], ["O", 0.4522, 0.5031, 0.6128], ["O", 0.4093, 0.2694, 0.7151], ["O", 0.7256, 0.8343, 0.6444], ["O", 0.1032, 0.5898, 0.9286], ["Zr", 0.9542, 0.8807, 0.5494], ["O", 0.9105, 0.5816, 0.1522], ["O", 0.6478, 0.981, 0.0457], ["Zr", 0.8541, 0.7243, 0.2714], ["Zr", 0.5596, 0.8664, 0.7529], ["O", 0.0188, 0.3429, 0.2734]]}, "run_times": ["r²SCAN and HSE06 on the channel's crystal in our DFT code (8 atoms): 8 s on 16 vCPUs (Intel Xeon).", "melt, quench and vibrations of the glass with PET-MAD, 6 runs (107 atoms): 3,050 to 3,135 s each on 4 vCPUs (AMD EPYC).", "r²SCAN relaxation of the glass in our DFT code, 6 runs (107 atoms): 244 to 1,217 s each on 16 vCPUs (AMD EPYC, Intel Xeon).", "levels of the glass in our DFT code, once with HSE06 and twice with dielectric-dependent PBE0, 6 runs (107 atoms): 232 to 484 s each on 16 vCPUs (AMD EPYC, Intel Xeon).", "melt and quench of the insulator on the channel with PET-MAD, 10 runs (287 atoms): 834 to 2,010 s each on 16 vCPUs (AMD EPYC, Intel Xeon).", "r²SCAN relaxation of the stack in our DFT code, 10 runs (383 atoms): 207 to 511 s each on 16 vCPUs (AMD EPYC, Intel Xeon)."]}